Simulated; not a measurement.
{"formula": "Ti2Cu2In", "space_group": "P4/mbm", "property": "magnetic moments under pressure", "method": {"name": "r²SCAN, from cells of slightly less and more volume with the shape and atoms relaxed, at 0 K", "program": "dft", "known_error": "In our tests of r²SCAN on three strongly magnetic metals, the net moment's fall with pressure was within 12% of the measured one in two of them, but three times too small in YFe₂, and in 29 crystals whose d ln m/d ln V was 1 or more, another meta-GGA found no magnetic order in half, and typically differed by a factor of two in the rest."}, "notes": ["The remaining notes are on the crystal's structure and ground state.", "r²SCAN can give a metal moments that are too large, or that the real one lacks, and can choose the wrong order."], "structure": {"cell": {"a": 7.007, "c": 3.175}, "sites": [["Ti", "4g", 0.1665, 0.6665, 0], ["Cu", "4h", 0.3751, 0.8751, 0.5], ["In", "2b", 0, 0, 0.5]], "relaxed_in": "r²SCAN", "starting_structure": "a calculated one from the Alexandria database"}, "values": {"log_moment_slope_with_log_volume": 1.34, "hydrostatic_bulk_modulus_GPa": 127}, "ground_state": {"method": "r²SCAN", "program": "dft", "energy_above_hull_meV_per_atom": 34, "magnetic_order": "antiferromagnetic"}, "notes_on_the_results": {"notes": ["With 2% less and more volume (steps of 0.02 in ln V), and the shape and atoms relaxed, in the same magnetic order, the pressure changes by +2.67 and −2.43 GPa, which is a bulk modulus of 127 GPa. Each 1% of volume changes a by 0.31% and c by 0.38%.", "The integral of the spin density's size, which is 0.29 μB per atom, changes by −2.58% when squeezed and by +2.78% when stretched, so d ln m/d ln V is 1.34.", "The remaining notes are on the crystal's structure and ground state.", "The crystal lies 34 meV per atom above another structure of this formula, one built by analogy with a form of Zr₂Cu₂In, in space group P4_2/mnm."]}, "run_times": {"this_property": ["r²SCAN relaxation in a fixed cell, 6 runs (20 atoms, 288 k-points, spin-polarised): from 59 s (3 steps) to 82 s (2 steps) on 16 vCPUs (Intel Xeon), summing to 7.0 min."]}}